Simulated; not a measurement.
{"material": "amorphous B₅₄C₄₆ at 1.868 g/cm³", "family": "covalent amorphous films", "design": {"base": "B", "second": "C", "second_percent": 46, "third": null, "third_percent": 0, "fourth": null, "fourth_percent": 0, "packing": 65}, "nominal_atomic_percent": {"B": 54.0, "C": 46.0}, "method": "One cell of this glass, which learned potentials quenched from the melt and DFT then relaxed. One cell's values scatter about the glass's. Springs hindered gas molecules from forming while it was hot, and where there is Si they also hinder any O from bonding to C or H. The density is an input. So fast a quench leaves far more dangling bonds than a real film has, and the composition may really crystallise or unmix. VASP then calculated the cells in r²SCAN+rVV10 at one k-point, without spin. A cell counts as relaxed if no force is over 0.15 eV/Å. A learned potential proposes how the ions follow a strain or a field, and directions in which it slides are pinned. That can leave one cell's modulus a fifth too high. The moduli are Voigt's averages, an upper bound. Neighbours are counted within 0.4 Å of the sum of their covalent radii but not across four-membered rings, and their means are over the atoms other than hydrogen. The mean bond length averages each kind of bond's median, and leaves out bonds to hydrogen. The formation energy is from the elements' crystals and molecules, whose runs had their own cutoff and k-meshes, with no correction. The electrons' responses are plain r²SCAN's. The spectrum is of independent electrons on a finer mesh, with the empty bands raised by HSE06's shift. The index is at 633 nm, from ε∞ in a finite field, with that spectrum's dispersion. A defect's absorption can pull a cell's index below √ε∞.", "check_against_measurements": {"summary": "Against measurements on deposited films, at their measured densities, this method's mean error, and its root-mean-square error in a change, were: Young's modulus 15% high and 31% (9 cases, and 4 with no value); index 31% high and 76% (10 cases, and 7 with no value); dielectric constant κ 4% low and 23% (13 cases, and 1 with no value). Over amorphous materials of all sorts, they were 1% high and 2% for 50 bond lengths, and 1% high and 13% for 53 coordination numbers. The index did no better than predicting no change. No formation energy or thermal conductivity was compared.", "properties": {"Young's modulus": {"bar": "missed, with an error in a change of 31%, against a bar of 22% and 143% for predicting no change", "least_change_taken_as_resolved": "37%"}, "dielectric constant κ": {"bar": "missed, with an error in a change of 23%, against a bar of 15% and 40% for predicting no change", "least_change_taken_as_resolved": "27%"}, "mean bond length": {"bar": "missed, with an error in a change of 2.7% among films, against a bar of 2% and 22% for predicting no change", "least_change_taken_as_resolved": "4%"}, "mean coordination number": {"bar": "missed, with an error in a change of 13% (15% among films), against a bar of 10% and 69% for predicting no change", "least_change_taken_as_resolved": "17%"}}, "failed": {"refractive index": "an error in a change of 76%, against a bar of 3.5% and 18% for predicting no change"}}, "atoms_in_the_cell": {"B": 54, "C": 46}, "density_g_per_cm3": 1.868, "youngs_modulus_gpa": 181.896, "mean_coordination": 3.96, "mean_bond_length_angstrom": 1.619, "formation_energy_ev_per_atom": 0.385, "pressure_gpa": -0.636, "bulk_modulus_gpa": 117.025, "shear_modulus_gpa": 73.289, "failures": [], "structure_from_the_learned_potential": {"cubic_cell_side_angstrom": 10.033, "positions_angstrom": {"B": [[8.662, 3.954, 2.683], [3.832, 3.336, 1.137], [1.021, 6.562, 8.591], [4.87, 4.294, 8.873], [10.022, 7.486, 4.211], [9.323, 4.273, 5.199], [7.174, 3.17, 8.817], [4.287, 0.507, 1.299], [0.676, 6.094, 6.811], [5.042, 8.205, 0.672], [4.62, 9.828, 5.793], [4.796, 2.683, 2.456], [0.911, 1.392, 6.608], [0.485, 5.049, 9.022], [8.176, 1.697, 1.642], [4.68, 5.955, 2.32], [3.371, 8.577, 2.725], [7.481, 9.932, 1.266], [6.702, 9.671, 4.582], [9.286, 4.813, 7.893], [9.073, 9.791, 5.311], [3.463, 6.454, 4.371], [0.433, 2.529, 9.243], [2.511, 4.092, 0.122], [4.036, 5.323, 6.655], [5.024, 1.691, 4.214], [7.568, 4.272, 6.404], [9.932, 0.987, 2.133], [2.554, 1.19, 3.06], [7.535, 2.101, 5.052], [5.62, 3.959, 5.411], [2.199, 7.677, 6.209], [5.957, 6.129, 6.739], [4.764, 9.659, 2.996], [5.277, 0.084, 7.919], [3.113, 0.792, 6.506], [5.886, 9.454, 1.644], [2.34, 6.255, 2.931], [0.816, 3.779, 7.569], [1.584, 9.265, 5.302], [3.949, 8.201, 6.377], [1.132, 1.26, 4.714], [7.397, 5.75, 4.344], [0.998, 2.636, 2.061], [3.266, 2.854, 5.219], [8.313, 9.708, 3.658], [4.826, 2.648, 7.213], [7.974, 2.02, 9.863], [6.292, 2.878, 3.176], [5.417, 1.912, 9.728], [9.628, 2.359, 0.749], [8.942, 2.819, 7.201], [3.434, 3.791, 2.828], [0.984, 4.488, 1.841]], "C": [[1.32, 7.263, 7.422], [1.44, 3.814, 9.084], [0.24, 4.782, 6.39], [5.062, 6.869, 10.001], [5.213, 8.764, 7.158], [6.112, 2.665, 4.736], [4.597, 1.998, 1.007], [3.261, 0.006, 2.384], [3.577, 5.324, 3.256], [5.235, 6.721, 8.602], [2.26, 3.518, 1.597], [2.596, 7.603, 3.616], [4.061, 4.56, 0.148], [0.98, 1.466, 3.149], [4.962, 8.192, 2.302], [5.732, 7.487, 7.479], [4.582, 5.796, 0.737], [3.562, 6.683, 5.9], [8.817, 8.393, 4.582], [7.989, 4.028, 7.866], [6.615, 5.233, 5.66], [5.249, 0.129, 4.373], [8.657, 0.157, 2.2], [6.784, 7.065, 3.694], [4.205, 3.79, 6.135], [2.927, 9.333, 6.092], [5.871, 0.437, 9.361], [0.436, 0.213, 5.716], [3.593, 2.336, 3.669], [7.407, 8.286, 4.238], [7.289, 0.636, 9.928], [7.625, 2.841, 2.533], [4.486, 1.11, 7.073], [5.583, 2.974, 8.6], [7.829, 0.587, 4.968], [8.814, 5.097, 3.841], [8.498, 3.117, 5.723], [1.442, 8.02, 4.479], [0.952, 5.711, 2.727], [0.197, 2.24, 7.725], [9.911, 6.088, 3.496], [4.962, 5.493, 7.921], [5.66, 7.034, 2.91], [2.171, 1.88, 5.723], [9.775, 3.706, 1.626], [5.035, 9.633, 0.253]]}}, "structure_relaxed_by_dft": {"cubic_cell_side_angstrom": 10.033, "positions_angstrom": {"B": [[8.684, 3.956, 2.642], [3.875, 3.352, 1.161], [0.543, 6.39, 8.385], [4.919, 4.325, 8.876], [10.015, 7.474, 4.247], [9.332, 4.19, 5.124], [7.306, 3.283, 8.821], [4.26, 0.521, 1.297], [0.365, 6.033, 6.686], [4.995, 8.208, 0.68], [4.571, 9.794, 5.791], [4.779, 2.683, 2.482], [0.902, 1.434, 6.608], [0.674, 4.866, 8.939], [8.226, 1.695, 1.65], [4.662, 5.986, 2.327], [3.365, 8.565, 2.76], [7.509, 9.976, 1.261], [6.702, 9.658, 4.611], [9.479, 4.864, 7.749], [9.072, 9.776, 5.324], [3.464, 6.434, 4.442], [0.483, 2.478, 9.238], [2.577, 4.054, 0.154], [3.992, 5.3, 6.69], [5.006, 1.681, 4.237], [7.581, 4.307, 6.395], [9.978, 0.972, 2.107], [2.598, 1.217, 3.081], [7.507, 2.096, 5.087], [5.619, 3.967, 5.392], [1.801, 7.224, 6.024], [5.911, 6.142, 6.681], [4.746, 9.622, 3.067], [5.252, 0.15, 7.919], [3.186, 0.852, 6.469], [5.94, 9.431, 1.604], [2.345, 6.277, 2.997], [0.744, 3.738, 7.504], [1.6, 9.274, 5.418], [3.786, 8.176, 6.44], [1.157, 1.257, 4.699], [7.413, 5.741, 4.324], [1.036, 2.637, 2.076], [3.291, 2.871, 5.248], [8.3, 9.715, 3.693], [4.877, 2.704, 7.241], [8.056, 2.099, 9.891], [6.307, 2.849, 3.139], [5.415, 1.949, 9.696], [9.697, 2.296, 0.768], [8.919, 2.855, 7.188], [3.433, 3.809, 2.864], [1.004, 4.491, 1.889]], "C": [[1.005, 7.226, 7.308], [1.552, 3.66, 9.14], [0.36, 4.636, 6.211], [5.042, 6.897, 9.982], [5.18, 8.821, 7.14], [6.107, 2.657, 4.695], [4.59, 1.992, 0.98], [3.29, 0.024, 2.413], [3.599, 5.353, 3.297], [5.223, 6.762, 8.592], [2.293, 3.532, 1.646], [2.616, 7.629, 3.7], [4.106, 4.579, 0.142], [1.027, 1.461, 3.14], [4.991, 8.21, 2.314], [5.646, 7.532, 7.417], [4.547, 5.83, 0.744], [3.389, 6.623, 5.999], [8.82, 8.382, 4.615], [8.055, 4.187, 7.852], [6.59, 5.24, 5.609], [5.229, 0.113, 4.404], [8.674, 0.165, 2.256], [6.787, 7.069, 3.721], [4.228, 3.803, 6.15], [2.979, 9.413, 6.112], [5.922, 0.45, 9.354], [0.432, 0.258, 5.707], [3.612, 2.352, 3.682], [7.389, 8.281, 4.247], [7.312, 0.698, 9.947], [7.609, 2.829, 2.476], [4.514, 1.212, 7.103], [5.676, 3.033, 8.61], [7.824, 0.592, 4.986], [8.797, 5.083, 3.795], [8.461, 3.097, 5.718], [1.428, 7.978, 4.617], [0.967, 5.716, 2.749], [0.147, 2.194, 7.733], [9.911, 6.077, 3.526], [5.001, 5.522, 7.91], [5.666, 7.033, 2.912], [2.189, 1.894, 5.716], [9.819, 3.675, 1.646], [5.118, 9.639, 0.276]]}}, "run_times": ["melt and quenches on learned NEPs in LAMMPS, and an anneal on PET-MAD-S 1.6, 6 runs (100 atoms): 2,690 to 4,385 s each on 4 vCPUs (AMD EPYC, Intel Xeon).", "r²SCAN+rVV10 relaxation in VASP, 6 runs (100 atoms): 387 to 1,608 s each on 16 vCPUs (AMD EPYC, Intel Xeon).", "r²SCAN response to a field in VASP, 2 runs (100 atoms): 1,135 to 1,596 s each on 16 vCPUs (AMD EPYC).", "r²SCAN+rVV10 force constants in VASP, 2 runs (100 atoms): 269 to 776 s each on 16 vCPUs (AMD EPYC, Intel Xeon).", "r²SCAN+rVV10 elastic constants in VASP, 6 runs (100 atoms): 573 to 1,009 s each on 16 vCPUs (AMD EPYC, Intel Xeon).", "HSE06 levels in VASP, 4 runs (100 atoms): 57 to 96 s each on 16 vCPUs (AMD EPYC).", "r²SCAN optical spectrum in VASP, 4 runs (100 atoms): 208 to 473 s each on 16 vCPUs (AMD EPYC, Intel Xeon).", "r²SCAN response to a field in VASP, with no result, 2 runs: 30 to 3,480 s each on 16 vCPUs (AMD EPYC, Intel Xeon)."]}